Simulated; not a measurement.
{"material": "amorphous Si₀.₉Sc₀.₁O₁.₉₅ on 4H-SiC", "family": "amorphous insulators on GaN and silicon carbide", "design": {"channel": "4H-SiC", "host": "Si", "guest": "Sc", "share": 0.1, "nitrogen": 0}, "what": "one periodic stack of amorphous Si₀.₉Sc₀.₁O₁.₉₅ and 4H-SiC(0001), with two interfaces", "formula": "Sc4C120H24O84Si153", "method": "Quenched from the melt with the learned potential PET-MAD, and partly relaxed in r²SCAN with the channel's inner planes held. The barriers use this stack's line-up, HSE06 edges for the channel, and dielectric-dependent PBE0 edges for the vibrating glass. The channel is two mirrored halves, whose backs are capped with hydrogen and face each other across a gap.", "check_against_measurements": {"summary": "Barriers for holes were compared with 18 photoemission values from three groups, mostly of simple oxides on GaN. A change of insulator within one group's values was 0.63 eV off, against 1.03 eV for predicting no change, but among the metal oxides alone it was hardly better than predicting no change. Barriers for electrons failed the same check (1.6 eV off, no better than no change), and oxynitrides, the interface's own dipole and the other properties are unchecked.", "properties": {"barrier for holes": {"bar": "missed, with an error in a change of 0.63 eV, where 0.5 was allowed and predicting no change gives 1.03", "least_change_taken_as_resolved": "0.65 eV"}}, "failed": {"barrier for electrons": "an error in a change of 1.63 eV, against a bar of 0.50 and 1.60 for predicting no change"}}, "known_limit": "Against 12 measured cases on GaN and SiC, ten of this method's conduction edges were within about 0.8 eV, as often high as low. MgO's was about 3 eV too low, and that of an oxide of Al and Ti 1.5 eV too high. So a change in the barrier for electrons between insulators was no better than predicting none.", "caveats": ["By our own rule, a cell is partly crystallised if its cations' strongest Bragg peak is over half a perfect crystal's. Glassy ones have 0.15 to 0.4 of it, and some lie between.", "The hybrid's gaps of these glasses can miss those of real films by about 2 eV either way. Silica's is 9.9 eV against a measured 8.9 (Afanas'ev and Stesmans, 2000), and MgO's barriers on GaN are 2.3 eV for holes and 0.1 for electrons, against a measured 1.2 and 2.8 (Supardan and colleagues, 2019)."], "against_photoemission": "This very pair wasn't compared. In the check's SiO₂ on 4H-SiC, the insulator's conduction edge over the channel's valence edge is 0.13 eV above one group's measured value, and the barrier for holes is 0.88 eV above one group's measured value. This design may miss by another amount.", "quench_ps": 13.8, "partly_crystallised": false, "strongest_bragg_peak_of_the_cations": 0.237, "barriers_ev": {"electrons": 2.562, "holes": 3.429}, "r2scan_gap_at_one_k_point_ev": 2.56, "largest_force_left_ev_angstrom": 0.109, "structure_from_learned_potential": {"lattice_angstrom": [[9.228, 5.328, 0.0], [-9.228, 5.328, 0.0], [0.0, 0.0, 46.292]], "sites_fractional": [["Si", 0.0026, 0.5087, 0.5943], ["Si", 0.1669, 0.838, 0.5907], ["Si", 0.9996, 0.004, 0.5905], ["Si", 0.1769, 0.3449, 0.5938], ["Si", 0.3341, 0.6712, 0.5911], ["Si", 0.3347, 0.1659, 0.5927], ["Si", 0.507, 0.5006, 0.5917], ["Si", 0.6645, 0.8308, 0.5924], ["Si", 0.5052, 0.0114, 0.5921], ["Si", 0.6733, 0.3382, 0.5908], ["Si", 0.838, 0.673, 0.5911], ["Si", 0.8362, 0.17, 0.5948], ["C", 0.1672, 0.6706, 0.5785], ["C", 0.3349, 0.0021, 0.578], ["C", 0.1699, 0.1732, 0.58], ["C", 0.3404, 0.5061, 0.5783], ["C", 0.5016, 0.8396, 0.5794], ["C", 0.501, 0.3316, 0.5782], ["C", 0.6703, 0.6689, 0.578], ["C", 0.8314, 0.0017, 0.5793], ["C", 0.6733, 0.1713, 0.5782], ["C", 0.839, 0.5072, 0.5782], ["C", 0.0018, 0.8384, 0.5768], ["C", 0.0047, 0.3397, 0.5811], ["Si", 0.1661, 0.6668, 0.5376], ["Si", 0.3337, 0.0005, 0.5374], ["Si", 0.1676, 0.1685, 0.5382], ["Si", 0.3343, 0.5007, 0.5377], ["Si", 0.5004, 0.8347, 0.538], ["Si", 0.4997, 0.3325, 0.5376], ["Si", 0.6674, 0.667, 0.5374], ["Si", 0.8324, 0.0002, 0.5381], ["Si", 0.6681, 0.1672, 0.5377], ["Si", 0.8348, 0.5014, 0.5376], ["Si", 0.9999, 0.8338, 0.5369], ["Si", 0.0006, 0.3347, 0.5389], ["C", 0.1667, 0.5, 0.5241], ["C", 0.3333, 0.8333, 0.5241], ["C", 0.1667, 1.0, 0.5241], ["C", 0.3333, 0.3333, 0.5241], ["C", 0.5, 0.6667, 0.5241], ["C", 0.5, 0.1667, 0.5241], ["C", 0.6667, 0.5, 0.5241], ["C", 0.8333, 0.8333, 0.5241], ["C", 0.6667, 1.0, 0.5241], ["C", 0.8333, 0.3333, 0.5241], ["C", 0.0, 0.6667, 0.5241], ["C", 0.0, 0.1667, 0.5241], ["Si", 0.1667, 0.5, 0.4832], ["Si", 0.3333, 0.8333, 0.4832], ["Si", 0.1667, 1.0, 0.4832], ["Si", 0.3333, 0.3333, 0.4832], ["Si", 0.5, 0.6667, 0.4832], ["Si", 0.5, 0.1667, 0.4832], ["Si", 0.6667, 0.5, 0.4832], ["Si", 0.8333, 0.8333, 0.4832], ["Si", 0.6667, 1.0, 0.4832], ["Si", 0.8333, 0.3333, 0.4832], ["Si", 0.0, 0.6667, 0.4832], ["Si", 0.0, 0.1667, 0.4832], ["C", 0.1667, 0.6667, 0.4696], ["C", 0.3333, 0.0, 0.4696], ["C", 0.1667, 0.1667, 0.4696], ["C", 0.3333, 0.5, 0.4696], ["C", 0.5, 0.8333, 0.4696], ["C", 0.5, 0.3333, 0.4696], ["C", 0.6667, 0.6667, 0.4696], ["C", 0.8333, 0.0, 0.4696], ["C", 0.6667, 0.1667, 0.4696], ["C", 0.8333, 0.5, 0.4696], ["C", 0.0, 0.8333, 0.4696], ["C", 0.0, 0.3333, 0.4696], ["Si", 0.1667, 0.6667, 0.4288], ["Si", 0.3333, 0.0, 0.4288], ["Si", 0.1667, 0.1667, 0.4288], ["Si", 0.3333, 0.5, 0.4288], ["Si", 0.5, 0.8333, 0.4288], ["Si", 0.5, 0.3333, 0.4288], ["Si", 0.6667, 0.6667, 0.4288], ["Si", 0.8333, 0.0, 0.4288], ["Si", 0.6667, 0.1667, 0.4288], ["Si", 0.8333, 0.5, 0.4288], ["Si", 0.0, 0.8333, 0.4288], ["Si", 0.0, 0.3333, 0.4288], ["C", 1.0, 0.5, 0.4153], ["C", 0.1667, 0.8333, 0.4153], ["C", 0.0, 0.0, 0.4153], ["C", 0.1667, 0.3333, 0.4153], ["C", 0.3333, 0.6667, 0.4153], ["C", 0.3333, 0.1667, 0.4153], ["C", 0.5, 0.5, 0.4153], ["C", 0.6667, 0.8333, 0.4153], ["C", 0.5, 1.0, 0.4153], ["C", 0.6667, 0.3333, 0.4153], ["C", 0.8333, 0.6667, 0.4153], ["C", 0.8333, 0.1667, 0.4153], ["Si", 1.0, 0.5, 0.3744], ["Si", 0.1667, 0.8333, 0.3744], ["Si", 0.0, 0.0, 0.3744], ["Si", 0.1667, 0.3333, 0.3744], ["Si", 0.3333, 0.6667, 0.3744], ["Si", 0.3333, 0.1667, 0.3744], ["Si", 0.5, 0.5, 0.3744], ["Si", 0.6667, 0.8333, 0.3744], ["Si", 0.5, 1.0, 0.3744], ["Si", 0.6667, 0.3333, 0.3744], ["Si", 0.8333, 0.6667, 0.3744], ["Si", 0.8333, 0.1667, 0.3744], ["C", 0.1667, 0.6667, 0.3608], ["C", 0.3333, 0.0, 0.3608], ["C", 0.1667, 0.1667, 0.3608], ["C", 0.3333, 0.5, 0.3608], ["C", 0.5, 0.8333, 0.3608], ["C", 0.5, 0.3333, 0.3608], ["C", 0.6667, 0.6667, 0.3608], ["C", 0.8333, 0.0, 0.3608], ["C", 0.6667, 0.1667, 0.3608], ["C", 0.8333, 0.5, 0.3608], ["C", 0.0, 0.8333, 0.3608], ["C", 0.0, 0.3333, 0.3608], ["H", 0.1667, 0.6667, 0.3377], ["H", 0.3333, 0.0, 0.3377], ["H", 0.1667, 0.1667, 0.3377], ["H", 0.3333, 0.5, 0.3377], ["H", 0.5, 0.8333, 0.3377], ["H", 0.5, 0.3333, 0.3377], ["H", 0.6667, 0.6667, 0.3377], ["H", 0.8333, 0.0, 0.3377], ["H", 0.6667, 0.1667, 0.3377], ["H", 0.8333, 0.5, 0.3377], ["H", 0.0, 0.8333, 0.3377], ["H", 0.0, 0.3333, 0.3377], ["Si", 0.0047, 0.5008, 0.9993], ["Si", 0.1604, 0.831, 0.0019], ["Si", 0.0002, 0.999, 0.0017], ["Si", 0.1623, 0.3295, 0.0004], ["Si", 0.3304, 0.6733, 0.0025], ["Si", 0.3316, 0.1636, 0.0003], ["Si", 0.4865, 0.4948, 0.9977], ["Si", 0.6594, 0.8307, 0.0023], ["Si", 0.4939, 0.0023, 0.0009], ["Si", 0.6715, 0.3403, 0.9981], ["Si", 0.8306, 0.674, 0.9991], ["Si", 0.8241, 0.1556, 0.9981], ["C", 0.1622, 0.6661, 0.0153], ["C", 0.3278, 0.998, 0.0148], ["C", 0.167, 0.1667, 0.0139], ["C", 0.3274, 0.5006, 0.0135], ["C", 0.4972, 0.8375, 0.015], ["C", 0.4998, 0.3346, 0.0118], ["C", 0.6574, 0.6605, 0.0126], ["C", 0.8309, 0.9971, 0.0142], ["C", 0.6653, 0.1694, 0.0124], ["C", 0.8368, 0.5059, 0.0115], ["C", 0.996, 0.8323, 0.015], ["C", 0.9928, 0.3269, 0.0119], ["Si", 0.1655, 0.6663, 0.0552], ["Si", 0.3324, 0.9997, 0.055], ["Si", 0.167, 0.1667, 0.0546], ["Si", 0.3327, 0.5, 0.0544], ["Si", 0.4995, 0.8344, 0.0552], ["Si", 0.5005, 0.334, 0.0536], ["Si", 0.6646, 0.6646, 0.054], ["Si", 0.8331, 1.0, 0.0547], ["Si", 0.6669, 0.1677, 0.0538], ["Si", 0.8343, 0.5014, 0.0536], ["Si", 0.9991, 0.8328, 0.0551], ["Si", 0.9982, 0.3317, 0.0538], ["C", 0.1667, 0.5, 0.0679], ["C", 0.3333, 0.8333, 0.0679], ["C", 0.1667, 1.0, 0.0679], ["C", 0.3333, 0.3333, 0.0679], ["C", 0.5, 0.6667, 0.0679], ["C", 0.5, 0.1667, 0.0679], ["C", 0.6667, 0.5, 0.0679], ["C", 0.8333, 0.8333, 0.0679], ["C", 0.6667, 1.0, 0.0679], ["C", 0.8333, 0.3333, 0.0679], ["C", 0.0, 0.6667, 0.0679], ["C", 0.0, 0.1667, 0.0679], ["Si", 0.1667, 0.5, 0.1088], ["Si", 0.3333, 0.8333, 0.1088], ["Si", 0.1667, 1.0, 0.1088], ["Si", 0.3333, 0.3333, 0.1088], ["Si", 0.5, 0.6667, 0.1088], ["Si", 0.5, 0.1667, 0.1088], ["Si", 0.6667, 0.5, 0.1088], ["Si", 0.8333, 0.8333, 0.1088], ["Si", 0.6667, 1.0, 0.1088], ["Si", 0.8333, 0.3333, 0.1088], ["Si", 0.0, 0.6667, 0.1088], ["Si", 0.0, 0.1667, 0.1088], ["C", 0.1667, 0.6667, 0.1224], ["C", 0.3333, 0.0, 0.1224], ["C", 0.1667, 0.1667, 0.1224], ["C", 0.3333, 0.5, 0.1224], ["C", 0.5, 0.8333, 0.1224], ["C", 0.5, 0.3333, 0.1224], ["C", 0.6667, 0.6667, 0.1224], ["C", 0.8333, 0.0, 0.1224], ["C", 0.6667, 0.1667, 0.1224], ["C", 0.8333, 0.5, 0.1224], ["C", 0.0, 0.8333, 0.1224], ["C", 0.0, 0.3333, 0.1224], ["Si", 0.1667, 0.6667, 0.1632], ["Si", 0.3333, 0.0, 0.1632], ["Si", 0.1667, 0.1667, 0.1632], ["Si", 0.3333, 0.5, 0.1632], ["Si", 0.5, 0.8333, 0.1632], ["Si", 0.5, 0.3333, 0.1632], ["Si", 0.6667, 0.6667, 0.1632], ["Si", 0.8333, 0.0, 0.1632], ["Si", 0.6667, 0.1667, 0.1632], ["Si", 0.8333, 0.5, 0.1632], ["Si", 0.0, 0.8333, 0.1632], ["Si", 0.0, 0.3333, 0.1632], ["C", 1.0, 0.5, 0.1767], ["C", 0.1667, 0.8333, 0.1767], ["C", 0.0, 0.0, 0.1767], ["C", 0.1667, 0.3333, 0.1767], ["C", 0.3333, 0.6667, 0.1767], ["C", 0.3333, 0.1667, 0.1767], ["C", 0.5, 0.5, 0.1767], ["C", 0.6667, 0.8333, 0.1767], ["C", 0.5, 1.0, 0.1767], ["C", 0.6667, 0.3333, 0.1767], ["C", 0.8333, 0.6667, 0.1767], ["C", 0.8333, 0.1667, 0.1767], ["Si", 1.0, 0.5, 0.2176], ["Si", 0.1667, 0.8333, 0.2176], ["Si", 0.0, 0.0, 0.2176], ["Si", 0.1667, 0.3333, 0.2176], ["Si", 0.3333, 0.6667, 0.2176], ["Si", 0.3333, 0.1667, 0.2176], ["Si", 0.5, 0.5, 0.2176], ["Si", 0.6667, 0.8333, 0.2176], ["Si", 0.5, 1.0, 0.2176], ["Si", 0.6667, 0.3333, 0.2176], ["Si", 0.8333, 0.6667, 0.2176], ["Si", 0.8333, 0.1667, 0.2176], ["C", 0.1667, 0.6667, 0.2312], ["C", 0.3333, 0.0, 0.2312], ["C", 0.1667, 0.1667, 0.2312], ["C", 0.3333, 0.5, 0.2312], ["C", 0.5, 0.8333, 0.2312], ["C", 0.5, 0.3333, 0.2312], ["C", 0.6667, 0.6667, 0.2312], ["C", 0.8333, 0.0, 0.2312], ["C", 0.6667, 0.1667, 0.2312], ["C", 0.8333, 0.5, 0.2312], ["C", 0.0, 0.8333, 0.2312], ["C", 0.0, 0.3333, 0.2312], ["H", 0.1667, 0.6667, 0.2543], ["H", 0.3333, 0.0, 0.2543], ["H", 0.1667, 0.1667, 0.2543], ["H", 0.3333, 0.5, 0.2543], ["H", 0.5, 0.8333, 0.2543], ["H", 0.5, 0.3333, 0.2543], ["H", 0.6667, 0.6667, 0.2543], ["H", 0.8333, 0.0, 0.2543], ["H", 0.6667, 0.1667, 0.2543], ["H", 0.8333, 0.5, 0.2543], ["H", 0.0, 0.8333, 0.2543], ["H", 0.0, 0.3333, 0.2543], ["O", 0.0417, 0.509, 0.9644], ["Si", 0.4111, 0.083, 0.9441], ["O", 0.9712, 0.051, 0.7466], ["O", 0.0612, 0.6735, 0.6849], ["O", 0.525, 0.4967, 0.6262], ["O", 0.9992, 0.227, 0.8233], ["O", 0.3341, 0.8824, 0.7653], ["O", 0.6454, 0.8324, 0.9678], ["O", 0.8217, 0.5513, 0.7917], ["O", 0.4465, 0.41, 0.8706], ["O", 0.5926, 0.5078, 0.819], ["O", 0.6239, 0.6755, 0.8856], ["Si", 0.7495, 0.3489, 0.8713], ["Si", 0.298, 0.4057, 0.9421], ["O", 0.2276, 0.4654, 0.8642], ["O", 0.1416, 0.8837, 0.8566], ["O", 0.1694, 0.2006, 0.8622], ["O", 0.6261, 0.4762, 0.9175], ["Sc", 0.824, 0.1964, 0.6714], ["Si", 0.751, 0.634, 0.8072], ["O", 0.1469, 0.9201, 0.7235], ["Si", 0.031, 0.7933, 0.6992], ["O", 0.6913, 0.3515, 0.6251], ["Si", 0.3168, 0.0045, 0.7493], ["O", 0.789, 0.3603, 0.9061], ["O", 0.7023, 0.7196, 0.6758], ["Si", 0.3915, 0.7844, 0.7491], ["Si", 0.0423, 0.2182, 0.7303], ["Sc", 0.6174, 0.2817, 0.7122], ["O", 0.0122, 0.5396, 0.76], ["Si", 0.8466, 0.4425, 0.7717], ["O", 0.8694, 0.7512, 0.8297], ["Si", 0.1329, 0.4977, 0.7688], ["O", 0.2742, 0.6163, 0.7515], ["O", 0.319, 0.662, 0.6263], ["O", 0.7208, 0.732, 0.7843], ["O", 0.7206, 0.484, 0.8663], ["O", 0.3373, 0.1535, 0.9651], ["O", 0.994, 0.9853, 0.6257], ["Si", 0.5825, 0.6809, 0.7636], ["O", 0.8333, 0.7091, 0.9643], ["O", 0.4159, 0.8425, 0.7165], ["O", 0.0882, 0.3397, 0.7553], ["O", 0.1588, 0.6899, 0.921], ["Sc", 0.5276, 0.7874, 0.8921], ["O", 0.5192, 0.2483, 0.669], ["O", 0.2946, 0.9702, 0.9218], ["O", 0.7067, 0.105, 0.8238], ["O", 0.8604, 0.3996, 0.6761], ["O", 0.6401, 0.1096, 0.6964], ["Si", 0.6078, 0.5185, 0.8841], ["Si", 0.8621, 0.2534, 0.8225], ["O", 0.7981, 0.1167, 0.963], ["Si", 0.4975, 0.9516, 0.69], ["O", 0.2224, 0.061, 0.7666], ["O", 0.857, 0.3259, 0.7926], ["Si", 0.2481, 0.8517, 0.8352], ["Si", 0.5689, 0.0506, 0.8454], ["O", 0.3738, 0.9734, 0.6734], ["O", 0.1452, 0.8429, 0.6261], ["O", 0.286, 0.317, 0.8128], ["Si", 0.0164, 0.5271, 0.6652], ["Si", 0.1902, 0.6018, 0.9455], ["O", 0.0091, 0.5331, 0.6297], ["Si", 0.1304, 0.1938, 0.828], ["O", 0.6973, 0.3642, 0.963], ["Si", 0.4316, 0.105, 0.6491], ["O", 0.8597, 0.695, 0.6277], ["Si", 0.5801, 0.7422, 0.6589], ["Si", 0.7129, 0.6479, 0.7063], ["O", 0.9504, 0.2164, 0.7037], ["Si", 0.1214, 0.0546, 0.7396], ["Si", 0.1491, 0.8291, 0.9314], ["O", 0.2543, 0.7089, 0.8456], ["O", 0.4429, 0.1245, 0.7315], ["O", 0.8384, 0.166, 0.6296], ["O", 0.2747, 0.3147, 0.9128], ["O", 0.0074, 0.8315, 0.9211], ["O", 0.4803, 0.0131, 0.966], ["O", 0.7319, 0.3673, 0.7467], ["O", 0.5278, 0.2008, 0.9234], ["O", 0.5085, 0.042, 0.6269], ["O", 0.1502, 0.8247, 0.9668], ["Si", 0.0402, 0.8708, 0.8281], ["O", 0.4145, 0.6001, 0.8251], ["O", 0.535, 0.8038, 0.7647], ["Si", 0.2769, 0.5261, 0.6482], ["O", 0.1673, 0.3205, 0.9652], ["O", 0.0668, 0.0278, 0.8182], ["O", 0.6182, 0.6691, 0.7304], ["O", 0.0228, 0.8853, 0.6725], ["O", 0.3316, 0.1445, 0.6282], ["O", 0.8756, 0.3564, 0.8503], ["Si", 0.6677, 0.3571, 0.9282], ["Si", 0.4334, 0.4757, 0.8084], ["O", 0.2078, 0.3759, 0.6292], ["O", 0.3224, 0.6953, 0.968], ["O", 0.1365, 0.8209, 0.8078], ["O", 0.007, 0.9908, 0.9668], ["O", 0.2684, 0.5293, 0.9276], ["O", 0.6046, 0.1938, 0.8645], ["O", 0.6451, 0.8019, 0.6271], ["O", 0.8811, 0.7251, 0.7169], ["O", 0.5942, 0.9392, 0.9213], ["O", 0.6549, 0.4824, 0.6979], ["Sc", 0.6405, 0.453, 0.6528], ["O", 0.8226, 0.9199, 0.9272], ["Si", 0.2539, 0.5647, 0.8345], ["Si", 0.7147, 0.9639, 0.9441], ["Si", 0.2784, 0.3513, 0.8779], ["O", 0.1519, 0.5008, 0.6712], ["O", 0.4464, 0.4737, 0.9622], ["O", 0.187, 0.2036, 0.7209], ["O", 0.5573, 0.9151, 0.8623], ["Si", 0.911, 0.8578, 0.9444], ["O", 0.4549, 0.5208, 0.7743], ["Si", 0.0049, 0.8501, 0.6385], ["O", 0.409, 0.9894, 0.8304], ["O", 0.4281, 0.5925, 0.6662], ["O", 0.5731, 0.878, 0.6721], ["O", 0.1596, 0.5078, 0.8043]]}, "structure_after_r2scan": {"lattice_angstrom": [[9.228, 5.328, 0.0], [-9.228, 5.328, 0.0], [0.0, 0.0, 46.292]], "sites_fractional": [["Si", 0.0005, 0.5031, 0.5939], ["Si", 0.1665, 0.8343, 0.5905], ["Si", 0.9992, 0.0005, 0.5908], ["Si", 0.1753, 0.3401, 0.5932], ["Si", 0.3324, 0.6666, 0.591], ["Si", 0.3348, 0.1617, 0.5927], ["Si", 0.5052, 0.4974, 0.5913], ["Si", 0.6634, 0.8262, 0.5922], ["Si", 0.5045, 0.0063, 0.5916], ["Si", 0.6712, 0.335, 0.591], ["Si", 0.8373, 0.6696, 0.5909], ["Si", 0.8354, 0.1661, 0.5943], ["C", 0.1659, 0.6668, 0.5786], ["C", 0.3345, 0.9985, 0.5779], ["C", 0.1695, 0.1692, 0.5801], ["C", 0.3389, 0.5027, 0.578], ["C", 0.5006, 0.8352, 0.5794], ["C", 0.4995, 0.3286, 0.5781], ["C", 0.6694, 0.6656, 0.5778], ["C", 0.8309, 0.9978, 0.5794], ["C", 0.6721, 0.1684, 0.5782], ["C", 0.8373, 0.5032, 0.5783], ["C", 0.0016, 0.8355, 0.5768], ["C", 0.0036, 0.3357, 0.5807], ["Si", 0.1659, 0.6663, 0.5377], ["Si", 0.3336, 0.9999, 0.5374], ["Si", 0.1676, 0.1676, 0.5382], ["Si", 0.3343, 0.5002, 0.5376], ["Si", 0.5002, 0.8339, 0.5379], ["Si", 0.4994, 0.3319, 0.5377], ["Si", 0.6674, 0.6664, 0.5374], ["Si", 0.8323, 0.9994, 0.5381], ["Si", 0.668, 0.1669, 0.5378], ["Si", 0.8344, 0.5007, 0.5376], ["Si", 0.9999, 0.8334, 0.5369], ["Si", 0.0004, 0.334, 0.5387], ["C", 0.1667, 0.5, 0.5241], ["C", 0.3333, 0.8333, 0.5241], ["C", 0.1667, 1.0, 0.5241], ["C", 0.3333, 0.3333, 0.5241], ["C", 0.5, 0.6667, 0.5241], ["C", 0.5, 0.1667, 0.5241], ["C", 0.6667, 0.5, 0.5241], ["C", 0.8333, 0.8333, 0.5241], ["C", 0.6667, 1.0, 0.5241], ["C", 0.8333, 0.3333, 0.5241], ["C", 0.0, 0.6667, 0.5241], ["C", 0.0, 0.1667, 0.5241], ["Si", 0.1667, 0.5, 0.4832], ["Si", 0.3333, 0.8333, 0.4832], ["Si", 0.1667, 1.0, 0.4832], ["Si", 0.3333, 0.3333, 0.4832], ["Si", 0.5, 0.6667, 0.4832], ["Si", 0.5, 0.1667, 0.4832], ["Si", 0.6667, 0.5, 0.4832], ["Si", 0.8333, 0.8333, 0.4832], ["Si", 0.6667, 1.0, 0.4832], ["Si", 0.8333, 0.3333, 0.4832], ["Si", 0.0, 0.6667, 0.4832], ["Si", 0.0, 0.1667, 0.4832], ["C", 0.1667, 0.6667, 0.4696], ["C", 0.3333, 0.0, 0.4696], ["C", 0.1667, 0.1667, 0.4696], ["C", 0.3333, 0.5, 0.4696], ["C", 0.5, 0.8333, 0.4696], ["C", 0.5, 0.3333, 0.4696], ["C", 0.6667, 0.6667, 0.4696], ["C", 0.8333, 0.0, 0.4696], ["C", 0.6667, 0.1667, 0.4696], ["C", 0.8333, 0.5, 0.4696], ["C", 0.0, 0.8333, 0.4696], ["C", 0.0, 0.3333, 0.4696], ["Si", 0.1667, 0.6667, 0.4288], ["Si", 0.3333, 0.0, 0.4288], ["Si", 0.1667, 0.1667, 0.4288], ["Si", 0.3333, 0.5, 0.4288], ["Si", 0.5, 0.8333, 0.4288], ["Si", 0.5, 0.3333, 0.4288], ["Si", 0.6667, 0.6667, 0.4288], ["Si", 0.8333, 0.0, 0.4288], ["Si", 0.6667, 0.1667, 0.4288], ["Si", 0.8333, 0.5, 0.4288], ["Si", 0.0, 0.8333, 0.4288], ["Si", 0.0, 0.3333, 0.4288], ["C", 1.0, 0.5, 0.4153], ["C", 0.1667, 0.8333, 0.4153], ["C", 0.0, 0.0, 0.4153], ["C", 0.1667, 0.3333, 0.4153], ["C", 0.3333, 0.6667, 0.4153], ["C", 0.3333, 0.1667, 0.4153], ["C", 0.5, 0.5, 0.4153], ["C", 0.6667, 0.8333, 0.4153], ["C", 0.5, 1.0, 0.4153], ["C", 0.6667, 0.3333, 0.4153], ["C", 0.8333, 0.6667, 0.4153], ["C", 0.8333, 0.1667, 0.4153], ["Si", 1.0, 0.5, 0.3744], ["Si", 0.1667, 0.8333, 0.3744], ["Si", 0.0, 0.0, 0.3744], ["Si", 0.1667, 0.3333, 0.3744], ["Si", 0.3333, 0.6667, 0.3744], ["Si", 0.3333, 0.1667, 0.3744], ["Si", 0.5, 0.5, 0.3744], ["Si", 0.6667, 0.8333, 0.3744], ["Si", 0.5, 1.0, 0.3744], ["Si", 0.6667, 0.3333, 0.3744], ["Si", 0.8333, 0.6667, 0.3744], ["Si", 0.8333, 0.1667, 0.3744], ["C", 0.1667, 0.6667, 0.3608], ["C", 0.3333, 0.0, 0.3608], ["C", 0.1667, 0.1667, 0.3608], ["C", 0.3333, 0.5, 0.3608], ["C", 0.5, 0.8333, 0.3608], ["C", 0.5, 0.3333, 0.3608], ["C", 0.6667, 0.6667, 0.3608], ["C", 0.8333, 0.0, 0.3608], ["C", 0.6667, 0.1667, 0.3608], ["C", 0.8333, 0.5, 0.3608], ["C", 0.0, 0.8333, 0.3608], ["C", 0.0, 0.3333, 0.3608], ["H", 0.1667, 0.6667, 0.3377], ["H", 0.3333, 0.0, 0.3377], ["H", 0.1667, 0.1667, 0.3377], ["H", 0.3333, 0.5, 0.3377], ["H", 0.5, 0.8333, 0.3377], ["H", 0.5, 0.3333, 0.3377], ["H", 0.6667, 0.6667, 0.3377], ["H", 0.8333, 0.0, 0.3377], ["H", 0.6667, 0.1667, 0.3377], ["H", 0.8333, 0.5, 0.3377], ["H", 0.0, 0.8333, 0.3377], ["H", 0.0, 0.3333, 0.3377], ["Si", 0.0041, 0.4993, 0.9993], ["Si", 0.1604, 0.8294, 0.0016], ["Si", 0.999, 0.9972, 0.0017], ["Si", 0.1622, 0.3269, 0.0006], ["Si", 0.3293, 0.6702, 0.0017], ["Si", 0.3311, 0.1615, 0.0001], ["Si", 0.4863, 0.4932, 0.9973], ["Si", 0.6598, 0.8312, 0.0019], ["Si", 0.4939, 0.0005, 0.0007], ["Si", 0.6713, 0.3369, 0.9982], ["Si", 0.83, 0.6718, 0.9991], ["Si", 0.8268, 0.157, 0.9988], ["C", 0.1625, 0.6651, 0.015], ["C", 0.3279, 0.9964, 0.0146], ["C", 0.1662, 0.1641, 0.014], ["C", 0.3274, 0.4989, 0.0133], ["C", 0.4963, 0.835, 0.0145], ["C", 0.4997, 0.333, 0.0115], ["C", 0.6572, 0.6603, 0.0121], ["C", 0.831, 0.9964, 0.0143], ["C", 0.6653, 0.1672, 0.0125], ["C", 0.8358, 0.504, 0.0115], ["C", 0.9959, 0.8309, 0.0148], ["C", 0.9939, 0.3268, 0.0123], ["Si", 0.1656, 0.6662, 0.055], ["Si", 0.3323, 0.9992, 0.0548], ["Si", 0.1668, 0.166, 0.0546], ["Si", 0.3326, 0.4998, 0.0542], ["Si", 0.4991, 0.8339, 0.0548], ["Si", 0.5004, 0.3337, 0.0535], ["Si", 0.6643, 0.6645, 0.0538], ["Si", 0.8331, 0.9997, 0.0547], ["Si", 0.6667, 0.167, 0.0538], ["Si", 0.8343, 0.5013, 0.0535], ["Si", 0.9991, 0.8325, 0.0549], ["Si", 0.9984, 0.3318, 0.0539], ["C", 0.1667, 0.5, 0.0679], ["C", 0.3333, 0.8333, 0.0679], ["C", 0.1667, 1.0, 0.0679], ["C", 0.3333, 0.3333, 0.0679], ["C", 0.5, 0.6667, 0.0679], ["C", 0.5, 0.1667, 0.0679], ["C", 0.6667, 0.5, 0.0679], ["C", 0.8333, 0.8333, 0.0679], ["C", 0.6667, 1.0, 0.0679], ["C", 0.8333, 0.3333, 0.0679], ["C", 0.0, 0.6667, 0.0679], ["C", 0.0, 0.1667, 0.0679], ["Si", 0.1667, 0.5, 0.1088], ["Si", 0.3333, 0.8333, 0.1088], ["Si", 0.1667, 1.0, 0.1088], ["Si", 0.3333, 0.3333, 0.1088], ["Si", 0.5, 0.6667, 0.1088], ["Si", 0.5, 0.1667, 0.1088], ["Si", 0.6667, 0.5, 0.1088], ["Si", 0.8333, 0.8333, 0.1088], ["Si", 0.6667, 1.0, 0.1088], ["Si", 0.8333, 0.3333, 0.1088], ["Si", 0.0, 0.6667, 0.1088], ["Si", 0.0, 0.1667, 0.1088], ["C", 0.1667, 0.6667, 0.1224], ["C", 0.3333, 0.0, 0.1224], ["C", 0.1667, 0.1667, 0.1224], ["C", 0.3333, 0.5, 0.1224], ["C", 0.5, 0.8333, 0.1224], ["C", 0.5, 0.3333, 0.1224], ["C", 0.6667, 0.6667, 0.1224], ["C", 0.8333, 0.0, 0.1224], ["C", 0.6667, 0.1667, 0.1224], ["C", 0.8333, 0.5, 0.1224], ["C", 0.0, 0.8333, 0.1224], ["C", 0.0, 0.3333, 0.1224], ["Si", 0.1667, 0.6667, 0.1632], ["Si", 0.3333, 0.0, 0.1632], ["Si", 0.1667, 0.1667, 0.1632], ["Si", 0.3333, 0.5, 0.1632], ["Si", 0.5, 0.8333, 0.1632], ["Si", 0.5, 0.3333, 0.1632], ["Si", 0.6667, 0.6667, 0.1632], ["Si", 0.8333, 0.0, 0.1632], ["Si", 0.6667, 0.1667, 0.1632], ["Si", 0.8333, 0.5, 0.1632], ["Si", 0.0, 0.8333, 0.1632], ["Si", 0.0, 0.3333, 0.1632], ["C", 1.0, 0.5, 0.1767], ["C", 0.1667, 0.8333, 0.1767], ["C", 0.0, 0.0, 0.1767], ["C", 0.1667, 0.3333, 0.1767], ["C", 0.3333, 0.6667, 0.1767], ["C", 0.3333, 0.1667, 0.1767], ["C", 0.5, 0.5, 0.1767], ["C", 0.6667, 0.8333, 0.1767], ["C", 0.5, 1.0, 0.1767], ["C", 0.6667, 0.3333, 0.1767], ["C", 0.8333, 0.6667, 0.1767], ["C", 0.8333, 0.1667, 0.1767], ["Si", 1.0, 0.5, 0.2176], ["Si", 0.1667, 0.8333, 0.2176], ["Si", 0.0, 0.0, 0.2176], ["Si", 0.1667, 0.3333, 0.2176], ["Si", 0.3333, 0.6667, 0.2176], ["Si", 0.3333, 0.1667, 0.2176], ["Si", 0.5, 0.5, 0.2176], ["Si", 0.6667, 0.8333, 0.2176], ["Si", 0.5, 1.0, 0.2176], ["Si", 0.6667, 0.3333, 0.2176], ["Si", 0.8333, 0.6667, 0.2176], ["Si", 0.8333, 0.1667, 0.2176], ["C", 0.1667, 0.6667, 0.2312], ["C", 0.3333, 0.0, 0.2312], ["C", 0.1667, 0.1667, 0.2312], ["C", 0.3333, 0.5, 0.2312], ["C", 0.5, 0.8333, 0.2312], ["C", 0.5, 0.3333, 0.2312], ["C", 0.6667, 0.6667, 0.2312], ["C", 0.8333, 0.0, 0.2312], ["C", 0.6667, 0.1667, 0.2312], ["C", 0.8333, 0.5, 0.2312], ["C", 0.0, 0.8333, 0.2312], ["C", 0.0, 0.3333, 0.2312], ["H", 0.1667, 0.6667, 0.2543], ["H", 0.3333, 0.0, 0.2543], ["H", 0.1667, 0.1667, 0.2543], ["H", 0.3333, 0.5, 0.2543], ["H", 0.5, 0.8333, 0.2543], ["H", 0.5, 0.3333, 0.2543], ["H", 0.6667, 0.6667, 0.2543], ["H", 0.8333, 0.0, 0.2543], ["H", 0.6667, 0.1667, 0.2543], ["H", 0.8333, 0.5, 0.2543], ["H", 0.0, 0.8333, 0.2543], ["H", 0.0, 0.3333, 0.2543], ["O", 0.0382, 0.5042, 0.9644], ["Si", 0.4101, 0.0792, 0.9439], ["O", 0.9723, 0.0266, 0.7459], ["O", 0.0476, 0.6524, 0.684], ["O", 0.5202, 0.4925, 0.626], ["O", 0.0065, 0.2004, 0.824], ["O", 0.336, 0.8581, 0.7654], ["O", 0.6499, 0.8401, 0.9671], ["O", 0.828, 0.5252, 0.7919], ["O", 0.4585, 0.4018, 0.872], ["O", 0.5979, 0.4834, 0.8184], ["O", 0.6695, 0.6668, 0.8807], ["Si", 0.7517, 0.3129, 0.8723], ["Si", 0.2946, 0.3975, 0.9423], ["O", 0.2293, 0.4378, 0.8629], ["O", 0.1438, 0.8548, 0.8568], ["O", 0.1852, 0.1814, 0.8631], ["O", 0.6509, 0.4745, 0.9169], ["Sc", 0.8234, 0.1736, 0.6711], ["Si", 0.7559, 0.6087, 0.8064], ["O", 0.1438, 0.8955, 0.7231], ["Si", 0.0247, 0.7752, 0.6987], ["O", 0.6833, 0.3462, 0.6254], ["Si", 0.3201, 0.9819, 0.75], ["O", 0.7899, 0.3312, 0.9071], ["O", 0.6935, 0.6905, 0.6745], ["Si", 0.3941, 0.761, 0.7491], ["Si", 0.0448, 0.1937, 0.7296], ["Sc", 0.6196, 0.2618, 0.7125], ["O", 0.0146, 0.5104, 0.7597], ["Si", 0.8509, 0.4143, 0.7722], ["O", 0.8738, 0.7287, 0.8286], ["Si", 0.1382, 0.4722, 0.7683], ["O", 0.2769, 0.5925, 0.7504], ["O", 0.3157, 0.653, 0.6262], ["O", 0.7252, 0.7026, 0.7825], ["O", 0.7216, 0.4449, 0.865], ["O", 0.3356, 0.1485, 0.9648], ["O", 0.9957, 0.981, 0.626], ["Si", 0.5826, 0.6557, 0.7633], ["O", 0.8319, 0.705, 0.9641], ["O", 0.4198, 0.8226, 0.7167], ["O", 0.0937, 0.3146, 0.7548], ["O", 0.152, 0.6815, 0.9209], ["Sc", 0.6552, 0.8356, 0.8905], ["O", 0.5126, 0.2274, 0.6702], ["O", 0.2947, 0.9646, 0.9216], ["O", 0.7117, 0.0763, 0.8234], ["O", 0.8562, 0.3744, 0.6762], ["O", 0.6398, 0.0911, 0.6965], ["Si", 0.6262, 0.5011, 0.8828], ["Si", 0.868, 0.2246, 0.823], ["O", 0.8106, 0.1243, 0.9633], ["Si", 0.4978, 0.9329, 0.6901], ["O", 0.2225, 0.0363, 0.7664], ["O", 0.864, 0.3005, 0.7936], ["Si", 0.251, 0.8244, 0.8354], ["Si", 0.5736, 0.0174, 0.8453], ["O", 0.3741, 0.9527, 0.6731], ["O", 0.146, 0.8389, 0.626], ["O", 0.2938, 0.291, 0.8128], ["Si", 0.0073, 0.5067, 0.6647], ["Si", 0.1854, 0.5927, 0.9449], ["O", 0.0023, 0.5199, 0.6295], ["Si", 0.1407, 0.1716, 0.8291], ["O", 0.7004, 0.3534, 0.9631], ["Si", 0.4284, 0.0876, 0.6492], ["O", 0.8607, 0.6922, 0.6271], ["Si", 0.5772, 0.725, 0.6581], ["Si", 0.7074, 0.6273, 0.7059], ["O", 0.9533, 0.1931, 0.703], ["Si", 0.1229, 0.0303, 0.7393], ["Si", 0.1491, 0.8237, 0.9312], ["O", 0.2535, 0.6803, 0.8444], ["O", 0.4432, 0.1008, 0.7316], ["O", 0.838, 0.1599, 0.6292], ["O", 0.2812, 0.3058, 0.9135], ["O", 0.0083, 0.8295, 0.9207], ["O", 0.4828, 0.0112, 0.9654], ["O", 0.7342, 0.3388, 0.7475], ["O", 0.5239, 0.199, 0.9229], ["O", 0.5079, 0.0305, 0.6268], ["O", 0.1486, 0.8223, 0.9665], ["Si", 0.0454, 0.8461, 0.8282], ["O", 0.4204, 0.576, 0.8244], ["O", 0.5352, 0.7785, 0.7656], ["Si", 0.2723, 0.5158, 0.6478], ["O", 0.1662, 0.3112, 0.9656], ["O", 0.0749, 0.005, 0.8195], ["O", 0.6103, 0.6486, 0.7293], ["O", 0.0201, 0.8724, 0.6727], ["O", 0.3356, 0.1376, 0.6283], ["O", 0.8793, 0.3208, 0.8518], ["Si", 0.6746, 0.3449, 0.9285], ["Si", 0.4385, 0.451, 0.808], ["O", 0.2053, 0.3673, 0.6285], ["O", 0.32, 0.6872, 0.9669], ["O", 0.1424, 0.7994, 0.8076], ["O", 0.0012, 0.9878, 0.9664], ["O", 0.2504, 0.5084, 0.9273], ["O", 0.6093, 0.156, 0.8658], ["O", 0.6427, 0.7925, 0.6268], ["O", 0.8751, 0.7104, 0.7164], ["O", 0.622, 0.9616, 0.9186], ["O", 0.6537, 0.4617, 0.6986], ["Sc", 0.6186, 0.4317, 0.6535], ["O", 0.8214, 0.9133, 0.9262], ["Si", 0.2604, 0.5405, 0.8341], ["Si", 0.723, 0.9746, 0.9445], ["Si", 0.2885, 0.3362, 0.8786], ["O", 0.1464, 0.4867, 0.6707], ["O", 0.4458, 0.4721, 0.9618], ["O", 0.1894, 0.1786, 0.7203], ["O", 0.5668, 0.8803, 0.8606], ["Si", 0.9121, 0.8527, 0.9445], ["O", 0.4578, 0.4941, 0.7738], ["Si", 0.0048, 0.8441, 0.6384], ["O", 0.4136, 0.9597, 0.8308], ["O", 0.4222, 0.5799, 0.6661], ["O", 0.5789, 0.863, 0.6726], ["O", 0.1676, 0.4821, 0.8035]]}, "definitions": "The barrier for holes is the channel's valence edge less the insulator's, and that for electrons is the insulator's conduction edge less the channel's. By our own rule, the glass's valence edge passes over one filled level for every 20 anions, which in oxides usually puts it 0.2 to 0.7 eV under the highest, and with nitrogen can put it further. Its conduction edge passes over up to as many empty levels that are spread over fewer than ten atoms.", "run_times": ["r²SCAN and HSE06 on the channel's crystal (8 atoms): 8 s on 16 vCPUs (Intel Xeon).", "melt, quench and vibrations of the glass with PET-MAD, 6 runs (115 atoms): 929 to 3,135 s each on 4 vCPUs (AMD EPYC, Intel Xeon).", "r²SCAN relaxation of the glass in the DFT code, 6 runs (115 atoms): 183 to 496 s each on 16 vCPUs (AMD EPYC, Intel Xeon).", "levels of the glass in the DFT code, once with HSE06 and twice with dielectric-dependent PBE0, 6 runs (115 atoms): 244 to 432 s each on 16 vCPUs (AMD EPYC, Intel Xeon).", "melt and quench of the insulator on the channel with PET-MAD, 10 runs (289 atoms): 1,184 to 4,136 s each on 16 vCPUs (AMD EPYC, Intel Xeon).", "r²SCAN relaxation of the stack in the DFT code, 10 runs (385 atoms): 173 to 745 s each on 16 vCPUs (AMD EPYC, Intel Xeon)."]}